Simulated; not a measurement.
{"material": "amorphous GeO₂", "defect": "Gd in place of Ge", "method": "These results are calculated by density functional theory, in the hybrid HSE06 unless a key names another functional. The film is modelled by 6 periodic cells, with no surface, which were chosen from 11 for a low energy and a wide gap. First the learned potential PET-MAD-S 1.6 quenched them from the melt at about 60 K/ps, with springs to keep hot anions from pairing. r²SCAN then aged each by keeping whichever of over 100 local disturbances lowered it, and r²SCAN+rVV10 relaxed it to zero stress. Plain r²SCAN then relaxed its atoms once more. Each site is a random Ge atom of a cell. The film only relaxes about the defect, and isn't melted or annealed with it, so an impurity that was there during growth may be bonded otherwise. Our plane-wave PAW DFT code relaxed each charge at fixed volume and spin, first in r²SCAN (500 eV) from distorted starts and from the neighbouring charges' structures, and then in HSE06 (450 eV) from the best of those, at the k-point (¼, ¼, ¼), with Γ too for the band edges. Spin–orbit coupling and zero-point motion are left out. Charged cells have Kumagai and Oba's correction, and vertical levels that of Gake et al., both in our own code, with the film's dielectric constants from perturbation theory in r²SCAN, at Γ in one to three of its cells.", "known_error": "In our tests, mostly on vacancies, H and main-group guests in oxides and nitrides, a site's thermodynamic level in HSE06 moved by 0.05 eV in VASP at the same structures (root mean square), by 0.2 in a cell four times as large, and by 0.2 with 60% more starts, which moved a mean of six sites by 0.1. Most hardly moved, and a few by 1 eV or more. Those starts moved HSE06's vertical levels by 0.4 eV, and formation energies in both HSE06 and r²SCAN by 0.2, apart from two sites in Si₃N₄. Where we compared them, HSE06's gaps of such cells lay from about 1.5 eV under measured ones (SiO₂ and AlN) to about 1 over (Nb₂O₅), so whether a level near an edge is in a real film's gap isn't settled.", "check_against_measurements": "In HSE06, eleven vertical levels in amorphous oxides were 0.9 eV from measured absorption, photoemission and detrapping energies (root mean square), which misses our bar of 0.6, though an absorption also has the attraction that these leave out. The error in a change was 1.2 eV, against 2.1 for predicting none. HSE06's thermodynamic levels in two silicate glasses failed against redox potentials in melts: under 80% of pairs were in order, and changes were worse than predicting none. A melt compensates each charge and these cells don't, and the errors follow the defect's charge, by about 1 eV for each unit.", "warnings": ["Where a relaxed state has an unpaired hole on the film's anions, its spin was only tried parallel to the 4f shell's."], "definitions": "A level is the Fermi level at which two relaxed charges are equal in energy, whatever barrier lies between them. A vertical level keeps the atoms of its first charge, and has no attraction between electron and hole. Each method's edges are its own highest filled and lowest empty levels of the same cell with nothing added. They can be tail states, and they and the film's own traps can lie on the miscoordinated atoms that a fast quench leaves. U is the level at which a charge gains an electron less that at which it loses one. It is given only at sites where every carrier is on or beside the defect, and the spin on the Gd changes in both steps with no bond between anions made or broken, so its mean needn't be the difference of the mean levels. A carrier counts as spread if under about half of it lies in a sphere of 15 atoms' volume. So small a cell can't hold a shallow, hydrogen-like state. A state with no unpaired electron is spin-restricted. Each method has its own state of each charge, which is the lowest that it found, except that one with a spread carrier has to be 0.7 eV lower to count, and one with a carrier trapped elsewhere 0.5 eV. Charges that weren't tried can be lower, as the film itself can trap further carriers. A bond is any contact within 0.45 Å of the covalent radii's sum that no third atom bridges at over 80°. Formation energies have the Fermi level at the method's own valence edge, and exchange atoms with hcp Gd and Ge. They leave out what the glass itself gained, where undoing the defect shows a gain. If the Gd held all the change, its formal valence would be the charge plus 4. An atom's spin or share is that in its Voronoi cell.", "charges_tried": ["0", "−1"], "site": "3 of 6", "place_angstrom": [7.07, 1.89, 9.2], "bonds_of_the_Ge_that_was_there_in_r2scan": "O at 1.74, O at 1.76, O at 1.76, O at 1.76 Å", "the_host_cells_atoms_by_number_of_bonds_in_r2scan": {"Ge": {"4": 36}, "O": {"2": 72}}, "structure_before_relaxing_made_from_the_r2scan_host": {"lattice_angstrom": [[11.871, 0.337, -0.143], [0.337, 11.503, -0.163], [-0.143, -0.163, 11.832]], "positions_angstrom": {"Ge1": [6.49, 5.72, 2.57], "Ge2": [10.63, 5.95, 10.09], "Ge3": [8.64, 4.11, 6.23], "Ge4": [8.66, 0.97, 2.35], "Ge5": [1.53, 6.76, 9.7], "Ge6": [4.38, 7.47, 6.93], "Ge7": [0.75, 2.35, 8.6], "Ge8": [2.0, 2.02, 1.75], "Ge9": [11.28, 3.76, 1.53], "Ge10": [10.43, 9.79, 6.23], "Ge11": [10.94, 9.11, 3.03], "Ge12": [4.74, 0.14, 9.96], "Ge13": [5.95, 2.52, 6.36], "Ge14": [2.96, 2.74, 10.77], "Ge15": [10.2, 1.43, 7.1], "Ge16": [7.87, 9.61, 2.32], "Ge17": [10.35, 2.69, 4.35], "Ge18": [2.46, -0.08, 8.07], "Ge19": [8.98, 5.79, 0.71], "Ge20": [9.36, 3.16, 10.89], "Ge21": [9.09, 7.11, 7.65], "Ge22": [11.99, 11.28, 1.02], "Ge23": [6.32, 7.17, 9.45], "Ge24": [1.17, 9.81, 10.39], "Ge25": [5.7, 9.36, 11.66], "Ge26": [5.48, 4.32, 10.56], "Ge27": [6.53, 2.87, 1.51], "Ge28": [1.08, 4.96, 7.02], "Ge29": [4.41, 2.28, 3.77], "Ge30": [5.75, 7.99, 4.33], "Ge31": [1.73, 9.08, 6.42], "Ge32": [0.99, 6.77, 4.46], "Ge33": [3.48, 6.62, 2.73], "Ge34": [3.84, 4.47, 5.81], "Ge35": [3.2, 8.12, 0.17], "O36": [11.49, 7.48, 3.33], "O37": [11.06, 1.67, 5.58], "O38": [2.1, 1.61, 7.77], "O39": [6.76, 9.13, 3.55], "O40": [5.52, 8.43, 6.01], "O41": [2.46, 7.19, 1.43], "O42": [9.08, 2.77, 7.31], "O43": [4.82, 8.44, 0.72], "O44": [2.28, 10.72, 6.39], "O45": [10.09, 0.27, 1.73], "O46": [4.38, 3.99, 4.21], "O47": [9.88, 4.24, 5.01], "O48": [7.93, 7.46, 8.9], "O49": [0.08, 3.75, 7.76], "O50": [7.67, 6.58, 1.54], "O51": [3.05, 7.05, 10.5], "O52": [8.33, 4.36, -0.11], "O53": [6.54, 6.42, 4.16], "O54": [0.44, 5.8, 10.69], "O55": [4.79, 3.66, 7.03], "O56": [0.74, 8.33, 9.57], "O57": [7.11, 3.57, 5.57], "O58": [8.68, 1.9, 9.9], "O59": [10.59, 2.71, 0.29], "O60": [4.82, 10.84, 11.33], "O61": [4.43, 10.92, 8.32], "O62": [7.86, 1.84, 1.06], "O63": [2.23, 5.81, 3.68], "O64": [4.19, 7.98, 3.56], "O65": [1.06, 0.57, 1.58], "O66": [0.29, 6.03, 5.89], "O67": [5.19, 6.67, 8.23], "O68": [9.32, 8.48, 6.59], "O69": [6.66, 1.46, 7.54], "O70": [6.44, 0.49, 10.02], "O71": [2.78, 1.84, 3.31], "O72": [0.3, 9.51, 2.17], "O73": [10.33, 5.21, 1.71], "O74": [7.35, 9.62, 0.65], "O75": [1.84, 11.0, 9.33], "O76": [2.95, 8.32, 7.47], "O77": [11.46, 2.91, 3.05], "O78": [10.56, 6.72, 8.52], "O79": [6.13, 5.95, 10.69], "O80": [3.72, 4.3, 10.41], "O81": [9.85, 11.31, 6.92], "O82": [3.98, 1.7, 9.82], "O83": [1.92, 5.91, 8.23], "O84": [11.67, 10.81, 11.13], "O85": [1.7, 8.34, 4.85], "O86": [10.59, 10.02, 4.5], "O87": [3.21, 2.17, 0.51], "O88": [3.9, 6.21, 5.83], "O89": [6.46, 3.53, 9.34], "O90": [1.13, 3.53, 1.41], "O91": [9.57, 6.65, 11.31], "O92": [7.99, 11.25, 2.85], "O93": [11.98, 9.39, 6.93], "O94": [5.69, 3.48, 0.15], "O95": [11.3, 1.53, 8.46], "O96": [8.88, 1.99, 3.73], "O97": [5.07, 1.51, 5.2], "O98": [4.82, 5.72, 2.0], "O99": [5.89, 8.75, 10.04], "O100": [9.41, 8.8, 2.23], "O101": [2.19, 4.01, 6.08], "O102": [1.3, 2.78, 10.2], "O103": [5.44, 1.89, 2.43], "O104": [2.25, 9.48, 11.74], "O105": [10.28, 4.25, 9.87], "O106": [7.13, 4.12, 2.59], "O107": [8.41, 5.7, 6.88], "Gd108": [7.07, 1.89, 9.2]}}, "gap_in_hse06_ev": 5.15, "gap_in_r2scan_ev": 3.84, "levels": [{"charges": "0/−1", "above_valence_edge_in_hse06_ev": 2.12, "below_conduction_edge_in_hse06_ev": 3.03, "above_valence_edge_in_r2scan_ev": 1.33, "notes_on_hse06": ["Here the spin changes on the atoms beside the Gd, and hardly on the Gd itself."]}], "vertical_levels": [{"from_charge": "0", "to_charge": "−1", "above_valence_edge_in_hse06_ev": 3.91, "below_conduction_edge_in_hse06_ev": 1.24}, {"from_charge": "−1", "to_charge": "0", "above_valence_edge_in_hse06_ev": 0.92, "below_conduction_edge_in_hse06_ev": 4.23}], "states_in_hse06": [{"charge": "0", "unpaired_electrons": 8, "carriers": "on or beside the defect", "lowest_of_the_charges_tried_at_fermi_levels": "below 2.12 eV", "formation_energy_in_r2scan_ev": -2.23, "bonds_of_the_added_Gd": "O at 2.11, O at 2.12, O at 2.14, O at 2.42, O at 2.58, O at 2.65 Å", "atoms_with_most_spin": [{"atom": "Gd108", "spin": 6.97}, {"atom": "O89", "spin": 0.82, "from_the_added_atom_angstrom": 2.4, "bonds": "Ge at 1.79, Gd at 2.42 Å"}, {"atom": "O58", "spin": 0.16, "from_the_added_atom_angstrom": 2.1, "bonds": "Ge at 1.68, Gd at 2.14 Å"}], "other_minima": [{"uncorrected_energy_over_this_in_hse06_ev": 0.43, "unpaired_electrons": 8}], "unpaired_electrons_tried_in_either_method": [8], "starts": {"HSE06": 4, "r²SCAN": 12}, "largest_force_ev_per_angstrom": 0.03, "relaxed_positions_of_atoms_that_moved_over_0.15_angstrom": {"Ge3": [8.54, 3.84, 6.29], "Ge4": [8.68, 1.07, 2.12], "Ge5": [1.54, 6.78, 9.88], "Ge6": [4.47, 7.59, 7.05], "Ge7": [0.89, 2.23, 8.43], "Ge8": [1.9, 1.97, 1.64], "Ge9": [11.4, 4.03, 1.58], "Ge10": [10.38, 9.59, 6.19], "Ge12": [4.86, -0.56, 9.65], "Ge13": [5.88, 2.12, 6.24], "Ge14": [3.07, 2.18, 10.58], "Ge15": [10.37, 1.28, 6.84], "Ge16": [7.81, 9.84, 2.45], "Ge17": [10.47, 2.84, 4.23], "Ge18": [2.49, -0.2, 7.95], "Ge20": [9.45, 3.18, 11.08], "Ge21": [8.99, 6.92, 7.57], "Ge22": [11.84, 11.3, 0.92], "Ge23": [6.37, 6.92, 9.45], "Ge25": [5.78, 8.98, 11.78], "Ge26": [5.59, 3.82, 10.33], "Ge27": [6.46, 3.04, 1.51], "Ge29": [4.26, 2.38, 3.7], "Ge30": [5.85, 8.11, 4.48], "Ge31": [1.62, 9.02, 6.29], "Ge33": [3.5, 6.71, 2.96], "Ge34": [4.05, 4.41, 6.03], "Ge35": [3.15, 8.17, 0.42], "O37": [11.05, 1.55, 5.27], "O38": [2.32, 1.52, 7.68], "O39": [6.69, 9.38, 3.68], "O40": [5.67, 8.5, 6.16], "O41": [2.42, 7.34, 1.75], "O42": [9.09, 2.42, 7.26], "O43": [4.75, 8.45, 1.04], "O44": [2.06, 10.69, 6.35], "O45": [9.81, 0.17, 1.21], "O47": [9.84, 4.14, 5.18], "O48": [7.72, 7.53, 8.56], "O51": [2.97, 6.94, 10.86], "O53": [6.72, 6.61, 4.19], "O54": [0.3, 6.01, 10.83], "O55": [4.91, 3.33, 7.09], "O56": [0.96, 8.4, 9.53], "O57": [7.12, 3.21, 5.54], "O58": [8.89, 1.87, 10.2], "O59": [10.55, 2.83, 0.63], "O60": [4.68, 9.88, 10.78], "O61": [4.39, 10.57, 7.96], "O62": [7.64, 1.88, 0.98], "O63": [2.27, 5.84, 3.89], "O64": [4.19, 7.97, 3.94], "O65": [0.73, 0.68, 1.78], "O67": [4.91, 7.5, 8.71], "O68": [9.29, 8.26, 6.46], "O69": [6.49, 0.9, 7.22], "O70": [6.54, -0.75, 9.7], "O71": [2.65, 1.96, 3.21], "O72": [0.09, 9.55, 2.11], "O73": [10.47, 5.49, 1.52], "O74": [7.1, 10.01, 0.87], "O75": [2.04, 10.99, 9.34], "O76": [2.81, 8.11, 7.15], "O77": [11.69, 3.55, 3.25], "O79": [6.33, 5.19, 9.57], "O80": [3.86, 3.67, 10.09], "O82": [4.21, 1.06, 9.89], "O83": [1.88, 5.86, 8.46], "O84": [11.76, 10.89, 11.01], "O85": [1.46, 8.4, 4.69], "O87": [3.09, 1.76, 0.39], "O88": [4.54, 6.05, 6.24], "O89": [6.53, 2.45, 9.65], "O90": [1.2, 3.55, 1.23], "O91": [9.38, 6.73, 11.17], "O92": [8.17, 11.45, 2.98], "O93": [11.91, 9.23, 6.91], "O94": [5.73, 3.94, 0.23], "O95": [11.51, 1.35, 8.14], "O96": [9.19, 2.28, 3.24], "O97": [4.88, 1.39, 4.99], "O98": [4.82, 5.82, 2.22], "O99": [6.53, 7.62, 11.01], "O100": [9.25, 8.86, 2.29], "O101": [2.37, 4.15, 6.29], "O102": [1.41, 2.44, 10.08], "O103": [5.23, 2.12, 2.3], "O104": [2.16, 9.48, 11.9], "O105": [10.42, 4.26, 10.08], "O107": [8.33, 5.39, 7.04], "Gd108": [7.87, 0.63, 8.78]}}, {"charge": "−1", "unpaired_electrons": 7, "carriers": "on or beside the defect", "lowest_of_the_charges_tried_at_fermi_levels": "above 2.12 eV", "formation_energy_in_r2scan_ev": -0.9, "correction_included_in_hse06_ev": 0.1, "bonds_of_the_added_Gd": "O at 2.12, O at 2.16, O at 2.17, O at 2.17, O at 2.67, O at 2.91 Å", "atoms_with_most_spin": [{"atom": "Gd108", "spin": 6.97}], "other_minima": [{"uncorrected_energy_over_this_in_hse06_ev": 0.17, "unpaired_electrons": 7}], "unpaired_electrons_tried_in_either_method": [7], "starts": {"HSE06": 2, "r²SCAN": 17}, "largest_force_ev_per_angstrom": 0.051, "relaxed_positions_of_atoms_that_moved_over_0.15_angstrom": {"Ge3": [8.52, 3.91, 6.34], "Ge4": [8.68, 1.15, 2.16], "Ge5": [1.54, 6.82, 9.9], "Ge6": [4.49, 7.62, 7.05], "Ge7": [0.87, 2.29, 8.43], "Ge9": [11.43, 4.06, 1.65], "Ge12": [4.81, -0.51, 9.67], "Ge13": [5.93, 2.12, 6.23], "Ge14": [3.05, 2.26, 10.58], "Ge15": [10.3, 1.32, 6.91], "Ge16": [7.8, 9.93, 2.48], "Ge17": [10.45, 2.91, 4.28], "Ge20": [9.58, 3.09, 11.08], "Ge21": [9.0, 6.99, 7.6], "Ge22": [11.85, 11.34, 0.95], "Ge23": [6.37, 7.03, 9.47], "Ge25": [5.79, 9.09, 11.8], "Ge26": [5.63, 3.85, 10.3], "Ge27": [6.47, 3.1, 1.46], "Ge28": [1.16, 5.07, 7.13], "Ge29": [4.3, 2.44, 3.68], "Ge30": [5.85, 8.14, 4.46], "Ge31": [1.63, 9.07, 6.29], "Ge33": [3.49, 6.74, 2.96], "Ge34": [4.1, 4.43, 6.05], "Ge35": [3.17, 8.23, 0.42], "O37": [10.95, 1.59, 5.32], "O38": [2.28, 1.57, 7.65], "O39": [6.65, 9.45, 3.68], "O40": [5.69, 8.52, 6.15], "O41": [2.43, 7.39, 1.74], "O42": [9.07, 2.52, 7.34], "O43": [4.77, 8.51, 1.05], "O44": [2.11, 10.72, 6.36], "O45": [9.83, 0.2, 1.32], "O46": [4.38, 4.07, 4.35], "O47": [9.82, 4.21, 5.23], "O48": [7.74, 7.62, 8.59], "O51": [2.98, 6.99, 10.86], "O53": [6.74, 6.67, 4.13], "O54": [0.31, 6.03, 10.85], "O55": [4.89, 3.28, 7.07], "O56": [0.94, 8.42, 9.55], "O57": [7.11, 3.29, 5.57], "O58": [9.33, 1.67, 10.24], "O59": [10.63, 2.84, 0.71], "O60": [4.63, 9.95, 10.83], "O61": [4.37, 10.57, 7.98], "O62": [7.64, 1.9, 0.98], "O63": [2.24, 5.89, 3.88], "O64": [4.18, 7.98, 3.97], "O65": [0.78, 0.69, 1.82], "O67": [4.93, 7.66, 8.72], "O68": [9.33, 8.3, 6.47], "O69": [6.6, 0.88, 7.13], "O70": [6.49, -0.65, 9.8], "O71": [2.69, 1.99, 3.22], "O72": [0.09, 9.58, 2.13], "O73": [10.47, 5.51, 1.56], "O74": [7.08, 10.13, 0.91], "O76": [2.81, 8.08, 7.09], "O77": [11.7, 3.6, 3.33], "O79": [6.26, 5.32, 9.6], "O80": [3.86, 3.74, 10.14], "O82": [4.02, 1.05, 9.81], "O83": [1.88, 5.89, 8.48], "O85": [1.44, 8.47, 4.68], "O87": [3.08, 1.81, 0.38], "O88": [4.64, 6.04, 6.33], "O89": [6.56, 2.6, 9.67], "O90": [1.23, 3.6, 1.3], "O91": [9.38, 6.68, 11.16], "O92": [8.17, 11.54, 3.03], "O94": [5.78, 4.07, 0.23], "O95": [11.51, 1.4, 8.13], "O96": [9.18, 2.39, 3.24], "O97": [4.95, 1.43, 4.93], "O98": [4.81, 5.86, 2.21], "O99": [6.57, 7.77, 11.02], "O100": [9.22, 8.93, 2.33], "O101": [2.4, 4.23, 6.28], "O102": [1.39, 2.52, 10.07], "O103": [5.22, 2.19, 2.24], "O104": [2.15, 9.52, 11.91], "O105": [10.5, 4.24, 10.09], "O107": [8.3, 5.47, 7.07], "Gd108": [7.7, 0.95, 9.0]}}]}